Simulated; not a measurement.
{"material": "amorphous Si₈₄Ca₁₆ oxynitride with 18% N", "nominal_atomic_percent": {"Ca": 5.95, "N": 11.3, "O": 51.49, "Si": 31.25}, "how_its_cells_were_made": "The learned potential PET-MAD-S 1.6 cooled 6 melts of about 101 atoms (starting temperature 3800 to 4400 K) at 83 to 96 K/ps, with its pressure corrected to DFT's, to 45% of their starting temperature, and then to 300 K in a few ps. VASP, in r²SCAN+rVV10 without spin, then relaxed each glass's atoms and volume at 0 K. Springs kept the hot anions from pairing. So fast a quench leaves more disorder than a real glass has, and the composition may really crystallise or unmix.", "cell": "Number 5 of 6. One cell's values scatter about the glass's.", "atoms_in_the_cell": {"Ca": 6, "N": 12, "O": 54, "Si": 33}, "structure": {"method": "A learned potential's quench, last relaxed in r²SCAN+rVV10 by our DFT code.", "cubic_cell_side_angstrom": 11.33, "positions_angstrom": {"Ca": [[9.01, 0.1, 2.2], [6.3, 7.1, 4.64], [3.59, 0.81, 4.65], [0.41, 10.62, 5.53], [10.78, 6.5, 5.73], [9.39, 7.92, 1.66]], "N": [[9.0, 9.0, 8.5], [8.37, 2.34, 6.11], [9.16, 6.99, 10.68], [7.15, 0.3, 5.39], [1.17, 4.51, 8.57], [1.23, 0.33, 11.33], [7.99, 6.81, 3.16], [6.81, 8.26, 10.29], [10.67, 5.96, 3.3], [5.32, 2.45, 5.89], [4.01, 3.36, 8.61], [4.63, 6.26, 3.18]], "O": [[5.5, 9.22, 5.02], [10.46, 4.29, 6.73], [10.71, 10.12, 1.44], [10.55, 5.02, 0.62], [11.01, 1.64, 2.15], [6.43, 10.34, 0.96], [1.81, 2.58, 1.04], [10.67, 2.19, 11.06], [1.33, 1.1, 4.26], [9.92, 4.75, 9.35], [11.04, 9.47, 10.29], [1.54, 5.01, 1.78], [6.33, 4.37, 7.53], [6.39, 4.29, 2.05], [3.9, 1.34, 10.57], [2.55, 10.94, 6.35], [1.79, 9.17, 0.3], [2.83, 6.39, 8.02], [4.26, 7.62, 9.87], [8.34, 2.09, 9.94], [10.63, 2.86, 4.58], [7.78, 2.21, 1.19], [8.14, 4.45, 11.14], [8.52, 10.19, 10.89], [10.56, 2.46, 8.41], [5.34, 6.55, 0.8], [8.87, 4.06, 2.68], [7.03, 2.37, 3.67], [9.67, 10.98, 6.67], [5.83, 1.87, 8.59], [4.8, 8.88, 2.21], [4.91, 11.04, 7.53], [7.82, 6.59, 8.19], [7.93, 9.13, 5.89], [0.17, 6.82, 7.79], [5.32, 6.85, 7.5], [3.96, 4.08, 1.56], [5.96, 3.0, 10.82], [2.97, 7.18, 1.15], [2.69, 10.91, 9.04], [10.52, 8.7, 6.02], [10.05, 0.21, 9.3], [2.75, 4.26, 10.68], [1.78, 2.08, 9.39], [7.65, 0.25, 7.92], [1.49, 6.83, 10.2], [0.37, 7.23, 1.22], [10.15, 0.3, 4.12], [7.2, 10.01, 3.28], [3.53, 8.85, 7.64], [4.91, 0.09, 3.02], [8.83, 4.89, 5.03], [6.11, 10.89, 9.85], [5.99, 5.7, 9.78]], "Si": [[5.07, 5.14, 2.05], [6.81, 1.98, 5.22], [2.48, 4.04, 0.94], [4.31, 7.39, 2.0], [11.18, 1.51, 3.81], [6.86, 10.02, 4.95], [8.4, 0.66, 6.51], [5.62, 7.06, 10.57], [9.01, 5.55, 3.45], [0.48, 10.12, 0.26], [9.54, 3.51, 5.6], [6.39, 5.83, 8.22], [0.08, 5.72, 1.84], [1.66, 7.58, 0.29], [3.37, 10.46, 7.62], [0.5, 1.7, 0.76], [3.98, 7.46, 8.26], [9.47, 5.37, 10.79], [7.58, 2.97, 11.06], [2.39, 3.59, 9.23], [8.3, 7.64, 9.41], [9.67, 10.04, 9.69], [9.28, 9.33, 6.8], [6.91, 9.88, 10.83], [1.33, 6.26, 8.66], [5.27, 3.12, 7.4], [7.54, 3.26, 2.45], [4.83, 2.44, 9.85], [9.92, 1.75, 9.69], [6.14, 0.23, 8.4], [10.89, 4.05, 8.28], [2.39, 0.75, 10.12], [5.73, 10.21, 2.45]]}}, "density": {"method": "The volume that VASP's r²SCAN+rVV10 gave after the learned potential's quench.", "known_error": "It was 4% from the measured density (root mean square) in 45 oxide glasses and dense films.", "g_per_cm3": 2.51}, "thermal_conductivity": {"method": "Calculated by the harmonic theory of Allen and Feldman, in r²SCAN+rVV10 without spin, by our plane-wave PAW DFT code. That relaxed the cell's atoms again at its volume, to 0.003 eV/Å, and found its force constants by perturbation theory, at 500 eV and Γ. They were interpolated to 4×4×4 wavevectors, with the long-ranged forces of the Born charges. A mode's diffusivity sums its couplings to the others by the heat flux, and we gave that sum's delta function a Gaussian's standard deviation of 1.4 meV, which is four spacings of the lower half of the modes. The modes have Bose–Einstein statistics, and the structure is frozen at every temperature. Anharmonicity, the long free paths of sound waves, any electrons' heat and a film's interfaces are left out.", "known_error": "It usually reads low, and it failed its check on films. For about 55 bulk oxide glasses at room temperature, it gave a median 0.8 of the measured value, and 0.65 to 1.1 for eight in ten. About a quarter of those were measured as diffusivities, which we multiplied by our own heat capacities. For 19 oxide and nitride films the median was 0.8 too, but that range was 0.5 to 1.6, and it predicted the changes between one laboratory's films no better than assuming none. In–Zn and In–Ga–Zn oxides read 0.45 to 0.75, and no oxide of Hf or Zr could be checked. Other temperatures are nearly unchecked, and the cold values can be much lower still, as Si₃N₄'s was at 100 K.", "at_300_k_w_per_m_k": 0.89, "along_x_y_and_z_at_300_k_w_per_m_k": [0.956, 0.876, 0.839], "by_temperature_w_per_m_k": {"100 K": 0.431, "150 K": 0.608, "200 K": 0.733, "250 K": 0.823, "300 K": 0.89, "400 K": 0.983, "500 K": 1.04, "600 K": 1.08}}, "dielectric_response": {"method": "Perturbation theory in r²SCAN+rVV10 by our DFT code, on a shifted 2×2×2 mesh, with the ions' part from the harmonic modes at Γ. One soft mode can dominate that part in a cell.", "known_error": "These weren't themselves checked against measurements. In 356 oxide cells both constants were a median 2% above those of a method in VASP, whose static constant erred by about 25% against measured oxides. That one was 1.6 to 1.8 times too high for five of nine films with much La or Zr, and only 0.4 to 0.6 of the four highest measured constants, those of Nb₂O₅, SrTa₂O₆, LaLuO₃ and a bismuth borate.", "electronic_dielectric_constant": 2.6, "static_dielectric_constant": 5.93, "mean_born_charges_e": {"Ca": 2.33, "N": -2.02, "O": -1.75, "Si": 3.17}}, "run_times": ["r²SCAN+rVV10 relaxation, perturbation theory with a field and Allen–Feldman sums in our DFT code (105 atoms): 481 s on 16 vCPUs (AMD EPYC)."]}